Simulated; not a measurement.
{"formula": "K3Cr2Cl7", "space_group": "I4/mmm", "property": "orbital make-up of the electronic states", "method": {"name": "r²SCAN+U+rVV10 (U = 1 eV on Cr), with Löwdin's projections of the states", "program": "our DFT code", "known_error": "In our tests on eleven compounds of Cr to Ni, VASP's U, which acts on other orbitals than our DFT code's, gave the d states 1 to 9 points more of the valence edge, in one made the lowest empty state another band's, and moved the d states' centre up by up to 0.4 eV and the anion's p down by up to 0.6 in the five where those were compared, while another choice of orbitals often changes a share by 10 to 60% of itself."}, "notes": ["Our DFT code projects the states on free atoms' orbitals, made orthogonal by Löwdin's method, and our own script averages over energy, so counts and shares are approximate.", "A shell's centre is the mean energy of the middle 80% of its filled states, over all its element's atoms, and its marks are the means around their 10% and 90% points. Its count includes its share of the bonds, so a formally empty shell has one too.", "Energies are from the Fermi level, and states are counted down to −17 eV. A shell may have gaps between its marks, so its centre is a mean and needn't be a level. Weight in a distant band can pull a mark far out, and the centre too.", "The U lowers the filled states of the shell that it acts on and raises the empty ones, so these figures depend on its size.", "Densities of states are of both spins, and are converged to about 5%, except beside narrow peaks and in dips. Those at the Fermi level are averaged over about 0.1 eV, so beside a steep edge they take in its tail.", "The empty d shell of K isn't projected on, though those of Ca, Sr and Ba are. So the other atoms' figures take in part of that weight, and can read up to about a fifth higher than they would beside one of those three.", "The rest of the states lies in shells that aren't named, such as most elements' outer s, or in no orbital, as between the atoms. Most metals' empty p shells aren't projected on, so their neighbours' counts and shares take in part of that weight.", "The remaining notes are on the crystal's structure and ground state.", "r²SCAN+U+rVV10 can choose the wrong magnetic order, or give one to a crystal that really has none."], "caution": "The crystal's structure or ground state is in some doubt; see the notes after the results.", "structure": {"cell": {"a": 4.909, "c": 25.121}, "sites": [["K", "2a", 0, 0, 0], ["K", "4e", 0, 0, 0.1814], ["Cr", "4e", 0, 0, 0.4014], ["Cl", "2b", 0, 0, 0.5], ["Cl", "4e", 0, 0, 0.3033], ["Cl", "8g", 0, 0.5, 0.0958]], "relaxed_in": "r²SCAN+U+rVV10 (U = 1 eV on Cr)", "starting_structure": "a calculated one from the Alexandria database"}, "values": {"filled_shells": {"K 3p": {"electrons_per_atom": 6.0, "centre_eV": -14.31, "lower_mark_eV": -14.4, "upper_mark_eV": -14.2}, "Cr 3d": {"electrons_per_atom": 4.6, "centre_eV": -2.62, "lower_mark_eV": -5.6, "upper_mark_eV": -0.6}, "Cl 3p": {"electrons_per_atom": 5.6, "centre_eV": -4.35, "lower_mark_eV": -5.9, "upper_mark_eV": -3.1}}, "states_at_the_fermi_level_per_eV_per_atom": 0.16, "mean_states_per_eV_per_atom_in_ranges_from_the_fermi_level": {"−1.5 to 0 eV": 0.11, "−0.3 to 0 eV": 0.19, "0 to 0.3 eV": 0.12, "0 to 1.5 eV": 0.11}, "shares_at_the_fermi_level_percent": {"Cr 3d": 71, "Cl 3p": 19, "the rest": 9}, "states_at_the_fermi_level_per_eV_per_atom_of_its_element": {"Cr 3d": 0.68, "Cl 3p": 0.053}}, "ground_state": {"method": "r²SCAN+U+rVV10", "program": "our DFT code", "energy_above_hull_meV_per_atom": 26, "magnetic_order": "ferromagnetic", "kind_of_order_is_decided_in_this_method": false}, "notes_on_the_results": {"notes": ["Within 1.5 eV of the Fermi level the density of states, per eV and atom and averaged over about 0.1 eV, is highest (0.21) at −0.10 eV. It stays above half of that from −0.88 to +0.53 eV. Unaveraged, it is under 0.002, as in a gap or a very light band, from about −1.60 to −1.10 eV.", "The remaining notes are on the crystal's structure and ground state.", "The magnetic order is undecided, since the lowest states are too close to rank with confidence.", "The Cr ions lie on a symmetry axis and, by a rough count from the net moment, may have their d level partly filled, and no run started from a Jahn–Teller distortion that alternates from ion to ion. So r²SCAN+U+rVV10 could have missed a gap that needs such a distortion, or an order of the orbitals or charges.", "The electrons with a U may settle in several states, and this is the lowest that a search found in this cell.", "The crystal comes out as a metal with its U, which suits insulators: a U favours moments, and an order of charges or orbitals that would open a gap can be missed."]}, "run_times": {"this_property": ["Our DFT code, r²SCAN+U+rVV10 single point with density of states (12 atoms, 8×8×8 k-mesh, 14×14×14 k-mesh for the density of states, spin-polarised): 90 s on 16 vCPUs (Intel Xeon)."]}}